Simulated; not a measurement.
{"formula": "GdPt2In", "space_group": "P6_3/mmc", "property": "Mössbauer parameters", "of": {"nucleus": "155Gd"}, "method": {"name": "r²SCAN", "program": "dft", "known_error": "In our tests its isomer shifts missed 17 measured ones by 0.02 mm/s on average, of a range of 0.7."}, "notes": ["The parameters are for atoms at rest. Velocities are for the γ ray of 86.5 keV. The coupling is eQVzz, for the ground level's tabulated quadrupole moment Q of +1270 mb (Stone, IAEA, INDC(NDS)-0833, 2021).", "The isomer shift is against a source in SmPd₃, from the density at the nucleus by a straight line that is fitted to the measured shifts of 17 sites. Thirteen of those sites are in closely related silicides, and none is in an oxide. In our tests on three metals, Vzz was 0.4 to 1.6 times the measured one.", "Spin–orbit coupling is left out, which can move the gradients at and beside Gd, Pt and In. In our tests it moved some heavy elements' by next to nothing, and Bi's in Bi₂Se₃ by over half.", "The gradients are those of the magnetic state, whose order, uneven filling of the orbitals or slight distortion can give a site a gradient or an asymmetry that the structure's symmetry forbids.", "The remaining notes are on the crystal's structure and ground state.", "r²SCAN can choose the wrong magnetic order in a metal."], "caution": "The crystal's structure or ground state is in some doubt; see the notes after the results.", "values": {"sites": {"Gd": {"isomer_shift_mm_per_s": 0.32, "quadrupole_coupling_mm_per_s": -3.64, "Vzz_1e21_V_per_m2": -8.26, "asymmetry": 0, "Vzz_axis": "along c (towards a neighbouring Pt)"}}}, "structure": {"cell": {"a": 4.564, "c": 9.092}, "sites": [["Gd", "2c", "1/3", "2/3", 0.25], ["Pt", "4f", "1/3", "2/3", 0.5899], ["In", "2a", 0, 0, 0]], "relaxed_in": "r²SCAN", "starting_structure": "a calculated one from the Materials Project"}, "ground_state": {"method": "r²SCAN", "program": "dft", "energy_above_hull_meV_per_atom": 0, "magnetic_order": "ferromagnetic", "kind_of_order_is_decided_in_this_method": false}, "notes_on_the_results": {"notes": ["No hyperfine field is given, since in our tests at Eu and Gd its contact part was 3 to 8 times the whole measured field.", "The remaining notes are on the crystal's structure and ground state.", "The magnetic order is undecided, since the lowest states are too close to rank with confidence."]}, "run_times": {"this_property": ["r²SCAN single point with electric field gradients, 2 runs (8 atoms, spin-polarised): 39 s (1,372 k-points) and 77 s (2,916 k-points) on 16 vCPUs (AMD EPYC)."]}}